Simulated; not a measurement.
{"formula": "Ca3NbO6", "space_group": "R-3", "property": "orbital make-up of the electronic states", "method": {"name": "r²SCAN, with Löwdin's projections of the states", "program": "our DFT code", "known_error": "In our tests on 61 crystals, our DFT code and VASP agreed within 0.05 eV on a centre and 1 point on a share nine times in ten, but another choice of orbitals often changes a share by 10 to 60% of itself, and typically moves a centre by 0.1 eV, or by 0.3 for an early metal's d and 0.7 for a metal's p."}, "notes": ["Our DFT code projects the states on free atoms' orbitals, made orthogonal by Löwdin's method, and our own script averages over energy, so counts and shares are approximate.", "A shell's centre is the mean energy of the middle 80% of its filled states, over all its element's atoms, and its marks are the means around their 10% and 90% points. Its count includes its share of the bonds, so a formally empty shell has one too.", "What a shell has below the lowest energy that is counted, as in the 2s bands of N, O and F, is left out, so its count can be short.", "Energies are from the Fermi level, and states are counted down to −12 eV. A shell may have gaps between its marks, so its centre is a mean and needn't be a level. Weight in a distant band can pull a mark far out, and the centre too.", "Densities of states are of both spins, and are converged to about 5%, except beside narrow peaks and in dips. Those at the Fermi level are averaged over about 0.1 eV, so beside a steep edge they take in its tail.", "The rest of the states lies in shells that aren't named, such as most elements' outer s, or in no orbital, as between the atoms. Most metals' empty p shells aren't projected on, so their neighbours' counts and shares take in part of that weight.", "The empty d shell of Ca is projected on for the shares, and not for the counts.", "The d shell of Ca is wide enough to take in part of the neighbours' states, so its weight at the Fermi level can be too high.", "The remaining notes are on the crystal's structure and ground state.", "Without a U, r²SCAN can turn an insulating oxide or halide with moments into a metal.", "r²SCAN can give a metal moments that are too large, or that the real one lacks, and can choose the wrong order."], "caution": "The crystal's structure or ground state is in some doubt; see the notes after the results.", "values": {"filled_shells": {"Nb 4d": {"electrons_per_atom": 2.5, "centre_eV": -3.08, "lower_mark_eV": -3.5, "upper_mark_eV": -2.5}, "O 2p": {"electrons_per_atom": 5.1, "centre_eV": -1.52, "lower_mark_eV": -3.2, "upper_mark_eV": -0.4}}, "states_at_the_fermi_level_per_eV_per_atom": 0.75, "mean_states_per_eV_per_atom_in_ranges_from_the_fermi_level": {"−1.5 to 0 eV": 1.15, "−0.3 to 0 eV": 0.68, "0 to 0.3 eV": 0.34, "0 to 1.5 eV": 0.067}, "shares_at_the_fermi_level_percent": {"O 2p": 95, "Ca 3d": 3, "the rest": 2}, "states_at_the_fermi_level_per_eV_per_atom_of_its_element": {"Ca 3d": 0.081, "Nb 4d": 0.014, "O 2p": 1.18}}, "structure": {"cell": {"a": 9.479, "c": 11.047}, "sites": [["Ca", "18f", 0.0399, 0.2688, 0.2055], ["Nb", "3a", 0, 0, 0], ["Nb", "3b", 0, 0, 0.5], ["O", "18f", 0.026, 0.1791, 0.8918], ["O", "18f", 0.0282, 0.1907, 0.4038]], "relaxed_in": "r²SCAN", "starting_structure": "a calculated one from the Alexandria database"}, "ground_state": {"method": "r²SCAN", "program": "our DFT code", "energy_above_hull_meV_per_atom": 99, "magnetic_order": "ferromagnetic", "kind_of_order_is_decided_in_this_method": false}, "notes_on_the_results": {"notes": ["Within 1.5 eV of the Fermi level the density of states, per eV and atom and averaged over about 0.1 eV, is highest (1.78) at −0.50 eV. It stays above half of that from −1.18 to −0.28 eV. Within 1.5 eV of the Fermi level it is lowest (0.000) at the upper end of that range.", "The remaining notes are on the crystal's structure and ground state.", "The magnetic order is undecided, since the lowest states are too close to rank with confidence."]}, "run_times": {"this_property": ["Our DFT code, r²SCAN single point with density of states, 2 runs (20 atoms, 6×6×6 k-mesh, 10×10×10 k-mesh for the density of states, spin-polarised): 69 to 87 s each on 16 vCPUs (AMD EPYC).", "Of these, the runs added for the analysis of the shells (methods run: r²SCAN) used 23 vCPU-minutes.", "Of these, the runs added for the analysis of the Fermi level (methods run: r²SCAN) used 18 vCPU-minutes.", "A calculation may also rest on runs that weren't added for it."]}}